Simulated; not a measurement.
{"subject": "Diffusion of one Si adatom on Mg(0001)", "series": ["Adatoms on Mg(0001), in which the adatom changes", "Si adatoms on metals' close-packed faces, in which the substrate's metal changes"], "substrate": "The cell has Mg₆₄ and one adatom, in 12.71 × 12.71 Å at 60°, and is 23.2 Å high. It was cut from the hcp crystal (a = 3.177 Å in r²SCAN+rVV10, and r²SCAN+rVV10's c/a of 1.618), with close-packed rows along x, and its lowest 32 atoms are held. The clean slab was relaxed in each semilocal method, also from one random shake, which found nothing lower by over 0.02 eV. No other reconstruction was tried, whatever the real face does.", "method": {"r²SCAN+rVV10": "Plane-wave PAW in the DFT code, with a cutoff of 450 eV (the middle of a smooth one), 3 × 3 k-points centred on Γ, Gaussian smearing of 0.15 eV extrapolated to zero, and a dipole correction. Sites and saddles were run without spin, unless a test of each found a lower magnetic state. Each site and saddle is converged to 0.03 eV/Å on DFT's own forces, and each saddle's DFT curvature along its path is negative or nearly zero, unless a doubt says otherwise. Forces had an SCF tolerance of 1e-6 eV an atom, which is looser than the default. Each energy had the default, and the program's search for lower electronic states.", "PBEsol": "Converged in the same way at its own lattice constant (-0.0%), with a cutoff of 420 eV. Its points began at r²SCAN+rVV10's, and it had no search of its own for other sites or paths.", "RPBE": "Converged in the same way at its own lattice constant (+1.7%), with a cutoff of 420 eV. Its points began at r²SCAN+rVV10's, and it had no search of its own for other sites or paths.", "search": "The learned potential PET-MAD-S v1.6.0, corrected to this case's 17 r²SCAN+rVV10 points, proposed the structures. From 6 unlike places it found 1 site and traced 2 paths between sites, and 2 exchanges with one surface atom, of which DFT followed the lowest if it came within about 0.6 eV of the hops. Every energy here is DFT's, but which sites a saddle joins, and the stability of each point in other directions, rest on that corrected potential.", "left_out": "The energies have no zero-point or thermal part, and no spin–orbit coupling. The cell is neutral, and the surface has no defects but those named."}, "known_errors": ["Against 87 measured barriers on flat faces, mostly of metals, r²SCAN+rVV10's median error is 26% (0.08 eV), more often too high than too low, which misses our mark of 20%. Between cases that share an adatom or a substrate and differ by over 0.1 eV, it has the right order in 169 of 186 pairs, with a mean error of 47% of the mean difference. The measurements have errors too, and those of different laboratories sometimes differ severalfold. On the 67 that all three have, the median errors are 25% in r²SCAN+rVV10, 26% in PBEsol and 19% in RPBE.", "Against 26 measured adsorption energies of metal atoms, nearly all on metals, r²SCAN+rVV10's median error is 26% (0.53 eV; always guessing the measured median gives 15%), and it binds too strongly in 21. That misses our mark of 10%.", "A harder search from other starts, begun on another potential, was made for 24 random cases of this sort. It changed none of 31 barriers by over 0.03 eV, and 2 more had a value in only one of the searches. Rearranged structures are only met by chance, and it met one over 0.1 eV below the usual search's lowest in 1 of those cases. In one its lowest site was 1.6 eV (20%) higher.", "In 15 random cases on flat metals, two more layers with a finer k-mesh and more vacuum changed barriers by a mean of 0.01 eV (2% of their mean size) and at most 0.03 eV, and adsorption energies by a mean of 0.04 eV (1% or less of their mean size) and at most 0.14 eV. In 1 case the larger cell gave no barrier. In one more the two cells' lowest sites were unlike structures, 2.8 eV apart.", "In 11 random cases on flat metals, a wider cell changed barriers by a mean of 0.01 eV (3% of their mean size) and at most 0.07 eV, and adsorption energies by a mean of 0.04 eV (1% of their mean size) and at most 0.11 eV. In one more the two cells' lowest sites were unlike structures, 1.1 eV apart."], "meanings": "An adsorption energy is from the clean slab and the free atom, and is negative where the atom binds. A barrier for hopping is the highest saddle on the lowest route that was found from the adatom's lowest site to a copy of it, less that site's energy. A structure counts as rearranged, and not as a site, if an atom of the slab has left its place, or if the adatom lies over 2 Å below where it would touch the slab from above (by covalent radii). In an exchange the adatom takes a surface atom's place, and that atom becomes the adatom. Its barrier also counts from the lowest site.", "energies_eV": {"barrier for hopping, in the easiest direction": {"r²SCAN+rVV10": 0.126, "PBEsol": 0.154, "RPBE": 0.145}, "barrier for exchange with a surface atom": {"r²SCAN+rVV10": 0.311, "PBEsol": 0.231, "RPBE": 0.253}, "adsorption energy": {"r²SCAN+rVV10": -3.315, "PBEsol": -3.606, "RPBE": -3.066}}, "agreement_between_methods": ["The barrier for hopping spans 0.028 eV among these 3 methods, or 20% of their mean size.", "The adsorption energy spans 0.540 eV among these 3 methods, or 16% of their mean size.", "Of the easiest hop and exchange, the easiest hop is lower in r²SCAN+rVV10, PBEsol and RPBE.", "They agree on the sign of each energy that more than one of them gives."], "rates_per_second": {"about": "At 25, 100, 250 and 400 °C, for crossing one copy of that saddle from the site that its barrier counts from, by transition-state theory with no tunnelling or recrossing. Every method takes r²SCAN+rVV10's prefactors, which treat the adatom alone, on a held slab, as a quantum harmonic oscillator. The prefactors haven't been checked against measurements, and an error of 0.1 eV in a barrier changes a rate 49-fold at 25 °C and 5.6-fold at 400 °C.", "hopping, in the easiest direction": {"prefactor": "5.4e12, 5.3e12, 5.3e12, 5.2e12 (from vibrations of 3.9, 6.3 and 6.3 THz at the site, and 4.5 and 6.6 THz across the saddle)", "note": "The barrier is under 3 kT from 250 °C in r²SCAN+rVV10, and from 400 °C in PBEsol and RPBE. The motion is then no longer by separate hops, and the rate is only a scale.", "r²SCAN+rVV10": "4.0e10, 1.1e11, 3.2e11, 6.0e11", "PBEsol": "1.3e10, 4.4e10, 1.7e11, 3.7e11", "RPBE": "1.9e10, 5.8e10, 2.1e11, 4.3e11", "fastest_over_slowest": "3, 2.4, 1.9, 1.6"}, "exchange with a surface atom": {"prefactor": "5.4e12, 5.3e12, 5.3e12, 5.2e12 (assumed to be that for hopping in the easiest direction, so these rates may be tenfold off or more)", "r²SCAN+rVV10": "3.0e7, 3.3e8, 5.3e9, 2.5e10", "PBEsol": "6.7e8, 4.0e9, 3.1e10, 9.8e10", "RPBE": "2.8e8, 2.0e9, 1.9e10, 6.7e10", "fastest_over_slowest": "23, 12, 5.9, 4"}}, "routes_in_r²SCAN+rVV10": {"barrier for hopping, in the easiest direction": "Routes of this height span the whole plane. On the corrected potential one of them has 2 moves, of 1.7 and 1.5 Å, and advances by (1.6, -2.8) Å.", "barrier for exchange with a surface atom": "On the corrected potential the Mg atom that is pushed out ends 2.4 Å from where the adatom was."}, "sites_and_saddles_in_r²SCAN+rVV10": {"lowest site": {"place": "a bridge", "nearest_neighbours_A": "2 Mg at 2.58, 1 Mg at 2.81, 1 Mg at 2.88", "height_over_the_clean_slab's_outermost_atom_A": 1.64, "most_displaced_atom_of_the_slab": "Mg, by 0.38 Å", "adatom's_Hirshfeld_moment_muB": 0.0, "change_in_the_work_function_eV": 0.25, "atoms_around_the_adatom_A": "Si 0.00 0.00 0.00; Mg -1.83 -0.05 -1.81; Mg 1.83 -0.05 -1.82; Mg 0.00 2.46 -1.37; Mg 0.00 -2.51 -1.42; Mg 0.00 0.80 -4.28"}, "saddle of the hop": {"energy_over_the_lowest_site_eV": 0.126, "place": "an fcc hollow (above no atom of the second layer)", "nearest_neighbours_A": "1 Mg at 2.61, 2 Mg at 2.66", "height_over_the_clean_slab's_outermost_atom_A": 1.78, "most_displaced_atom_of_the_slab": "Mg, by 0.18 Å", "adatom's_Hirshfeld_moment_muB": 0.0, "change_in_the_work_function_eV": 0.28, "adatom's_rough_share_of_the_motion_along_the_path": 0.57, "atoms_around_the_adatom_A": "Si 0.00 0.00 0.00; Mg 1.52 0.88 -1.93; Mg -0.16 -1.93 -1.82; Mg -1.75 0.83 -1.82; Mg 3.00 -1.89 -1.73; Mg -0.14 3.54 -1.73"}, "saddle of the exchange": {"energy_over_the_lowest_site_eV": 0.311, "nearest_neighbours_A": "1 Mg at 2.40, 1 Mg at 2.41, 1 Mg at 2.62, 1 Mg at 2.72, 1 Mg at 2.81", "height_over_the_clean_slab's_outermost_atom_A": 0.2, "most_displaced_atom_of_the_slab": "Mg, by 0.92 Å, with its neighbours 1 Si at 2.40, 1 Mg at 2.66, 1 Mg at 2.88, 1 Mg at 2.94, 1 Mg at 3.03, 1 Mg at 3.11 Å", "adatom's_Hirshfeld_moment_muB": 0.0, "change_in_the_work_function_eV": 0.01, "adatom's_rough_share_of_the_motion_along_the_path": 0.6, "atoms_around_the_adatom_A": "Si 0.00 0.00 0.00; Mg 2.32 -0.41 -0.45; Mg -2.39 -0.27 -0.06; Mg -0.14 2.61 -0.20; Mg -0.08 -2.71 -0.20; Mg -0.08 0.74 -2.71; Mg 1.50 -2.01 -2.89; Mg -1.72 -1.95 -2.81; Mg 3.12 2.59 -0.30"}, "end of the exchange": {"nearest_neighbours_A": "1 Mg at 2.59, 2 Mg at 2.67, 2 Mg at 2.68, 1 Mg at 2.99, 2 Mg at 3.10", "height_over_the_clean_slab's_outermost_atom_A": -0.73, "most_displaced_atom_of_the_slab": "Mg, by 1.50 Å, with its neighbours 1 Si at 2.59, 2 Mg at 2.95, 2 Mg at 3.28 Å", "adatom's_Hirshfeld_moment_muB": 0.0, "change_in_the_work_function_eV": -0.19, "atoms_around_the_adatom_A": "Si 0.00 0.00 0.00; Mg -1.45 0.83 1.97; Mg 0.96 1.39 -2.07; Mg -0.72 -1.53 -2.07; Mg 0.92 -2.42 0.70; Mg 2.56 0.41 0.70; Mg -2.17 1.25 -1.64; Mg 0.66 2.96 0.63; Mg -2.24 -2.05 0.63; Mg 2.41 -1.39 -1.90"}}, "clean_surface": {"work_function_eV": {"r²SCAN+rVV10": 3.96, "PBEsol": 3.86, "RPBE": 3.73}}, "free_atom": {"moment_muB": {"r²SCAN+rVV10": 2.0, "PBEsol": 2.0, "RPBE": 2.0}}, "run_times": ["r²SCAN+rVV10 relaxation of a bulk metal in the DFT code (2 atoms): 15 s on 8 vCPUs (AMD EPYC).", "r²SCAN+rVV10 relaxation of a clean slab (64 atoms): 142 s on 16 vCPUs (AMD EPYC).", "search for sites and paths on the learned potential PET-MAD-S v1.6.0 (65 atoms): 199 s on 8 vCPUs (Intel Xeon).", "r²SCAN+rVV10 single points that steer the search in the DFT code, 3 runs (65 atoms): 10 to 13 s each on one H100.", "search for sites and paths on the learned potential PET-MAD-S v1.6.0, corrected to the DFT points so far, 3 runs (65 atoms): 138 to 310 s each on 8 vCPUs (AMD EPYC).", "r²SCAN+rVV10 points that settle a minimum, and its search for lower states, in the DFT code, 2 runs (65 atoms): 30 to 32 s each on one H100.", "r²SCAN+rVV10 points that settle a saddle, and its search for lower states, in the DFT code, 3 runs (65 atoms): 27 to 44 s each on one H100.", "r²SCAN+rVV10 single point of a clean slab, with the search for lower states, in the DFT code (64 atoms): 157 s on 16 vCPUs (AMD EPYC).", "r²SCAN+rVV10 states of a free atom in the DFT code (1 atoms): 172 s on 8 vCPUs (AMD EPYC).", "r²SCAN+rVV10 single points for the adatom's vibrations in the DFT code, 2 runs (65 atoms): 21 to 23 s each on one H100.", "PBEsol relaxation of a bulk metal in the DFT code (2 atoms): 7 s on 8 vCPUs (AMD EPYC).", "PBEsol relaxation of a clean slab, 2 runs (64 atoms): 26 to 138 s each on 16 vCPUs (AMD EPYC, Intel Xeon).", "PBEsol single point of a clean slab, with the search for lower states, in the DFT code (64 atoms): 162 s on 16 vCPUs (Intel Xeon).", "PBEsol states of a free atom in the DFT code (1 atoms): 39 s on 8 vCPUs (AMD EPYC).", "PBEsol points that settle a minimum, and its search for lower states, in the DFT code (65 atoms): 32 s on one H100.", "PBEsol points that settle a saddle, and its search for lower states, in the DFT code, 3 runs (65 atoms): 24 to 26 s each on one H100.", "RPBE relaxation of a bulk metal in the DFT code (2 atoms): 7 s on 8 vCPUs (AMD EPYC).", "RPBE relaxation of a clean slab, 2 runs (64 atoms): 17 to 274 s each on 16 vCPUs (AMD EPYC, Intel Xeon).", "RPBE single point of a clean slab, with the search for lower states, in the DFT code (64 atoms): 136 s on 16 vCPUs (AMD EPYC).", "RPBE states of a free atom in the DFT code (1 atoms): 31 s on 8 vCPUs (AMD EPYC).", "RPBE points that settle a minimum, and its search for lower states, in the DFT code (65 atoms): 27 s on one H100.", "RPBE points that settle a saddle, and its search for lower states, in the DFT code, 3 runs (65 atoms): 26 to 62 s each on one H100."]}